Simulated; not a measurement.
{"material": "amorphous SiO₂/largely crystalline HfO₂ with an oxide layer of 75% Pb and 25% Cs", "family": "dipole layers between amorphous silica and largely crystalline hafnia", "design": {"dopant": "Cs", "codopant": "Pb", "share": 75}, "added_cations_1e14_per_cm2": {"Cs": 1.81, "Pb": 5.44}, "method": "Learned potentials made this structure. NEP89 quenched the two films, and PET-MAD relaxed them, and then, with every mass set to 25 u, melted the middle of the stack at 5000 K, held it at 3200 K for 4.5 ps, cooled it to 1400 K in 9 ps and then to 100 K, and relaxed it. r²SCAN at 500 eV (PAW, Γ point, dipole correction) then relaxed it for up to 12 steps, towards 0.12 eV/Å. Atoms tagged 0 stayed where the potentials put them, and those tagged 2 moved as one body. The undoped stacks' and crystalline oxides' values were calculated beforehand in the DFT code, with the same PAW files. A threshold shift is the vacuum step of a blank, which is the same stack with a layer of HfO₂, less this stack's.", "check_against_measurements": "This method missed its check: for six elements, differences between mean shifts were 0.32 V off, where 0.25 was allowed and predicting no change gives 0.44. That supports a large change's direction, and not its size. The other quantities are unchecked. No measured shift was compared for Cs. No measured shift was compared for Pb.", "limits": "There is no silicon channel, gate metal or fixed charge, and the layer was put at the interface by hand. The potentials have no explicit long-range electrostatics. PET-MAD's energies favour large dipoles more than r²SCAN's do, so it probably exaggerates differences between layers. The slab's free faces can set its gap. The melt's height is fixed by an assumed volume for each oxide, which the added thickness mostly repeats.", "note": "This is one small glass. Its step scatters from glass to glass by 0.6 to 1.2 V, depending on the layer, so only the mean of many is a prediction. A state's shares are as the DFT code divides it among the atoms, and another division would give other shares.", "zero_of_the_shifts": "The blank only adds HfO₂ to HfO₂, which should shift nothing, yet its vacuum step lies 0.26 ± 0.05 V from that of the stack with no layer, for an unknown cause. So the zero of these shifts is unsure by about that much, and those from the blank were mostly more negative than the measured ones.", "threshold_shift_of_all_cells_V": {"mean": -1.32, "standard_error": 0.08, "cells": 127, "mean_from_the_stack_with_no_layer": -1.052}, "r2SCAN": {"vacuum_step_hafnia_less_silica_eV": -0.545, "slab_gap_eV": 3.544, "highest_filled_state_shares": {"Si": 0.01, "O": 0.76, "Hf": 0.02, "Pb": 0.2, "Cs": 0.01}, "lowest_empty_state_shares": {"Si": 0.02, "O": 0.39, "Hf": 0.06, "Pb": 0.48, "Cs": 0.06}, "threshold_shift_V": -1.538, "largest_force_left_eV_per_angstrom": 0.092, "dopants": {"Cs": {"effective_coordination_number": 4.18, "oxygen_bond_angstrom": 2.972, "share_of_its_oxygens_on_Si": 0.62, "share_of_its_oxygens_on_Hf": 0.38}, "Pb": {"effective_coordination_number": 2.98, "oxygen_bond_angstrom": 2.277, "share_of_its_oxygens_on_Si": 0.67, "share_of_its_oxygens_on_Hf": 0.33}}, "Si_O_Si_bridges": 43, "oxygens_on_one_Si": 10, "O_O_bonds": 0}, "structure_from_the_learned_potentials": {"cell_angstrom": [10.5, 10.5, 30.0], "elements": "Si Si Si O O Si O Si O O O O O Si O Si O Si O O O Si O O Si O O O O O Si Si Si O Si Si O Si O O O O Si O Si O O O O O Si Si O O O Si Si O O O Si O O Si O O O O O O O O Hf O O O Hf O O O O O O O O O O O Hf Hf O O O O Hf O Hf Hf Hf Hf Hf O O O O Hf O Hf O Hf Hf O O O O Hf O O Hf O Hf Hf Hf O O Hf Hf O Hf Hf O O O O Hf O O O O O O O O O O Pb Pb Pb Pb Cs O Pb O Cs O O O O Pb", "tags": "100000100111101010100010000011111100110000011010001111111110111101101000122212212212222111111221112121211212122211211122211221112212212111221221111111111111111", "positions_angstrom": [[4.442, 6.476, 12.25], [4.351, 6.326, 8.955], [2.448, 8.462, 8.106], [2.838, 4.144, 6.266], [7.627, 9.33, 5.409], [5.653, 1.527, 7.856], [5.07, 0.847, 9.208], [7.677, 0.293, 6.103], [6.146, 0.677, 6.536], [0.588, 5.425, 12.88], [8.588, 9.036, 11.446], [4.232, 6.296, 10.624], [5.351, 5.248, 12.895], [7.079, 5.138, 6.209], [8.754, 6.361, 12.44], [1.261, 4.443, 6.516], [2.158, 4.383, 10.468], [0.442, 7.311, 6.457], [4.221, 9.666, 11.069], [1.574, 8.473, 6.723], [0.241, 3.421, 5.715], [9.214, 2.897, 6.031], [9.002, 3.765, 12.681], [8.537, 1.519, 5.372], [8.112, 7.9, 6.039], [5.745, 7.101, 8.797], [7.882, 7.853, 7.66], [10.353, 6.924, 7.908], [10.025, 4.68, 10.508], [5.229, 2.83, 14.005], [0.083, 7.838, 9.234], [9.394, 10.094, 10.435], [8.785, 7.413, 11.234], [1.514, 6.367, 15.21], [7.291, 6.694, 8.649], [4.309, 4.074, 6.945], [4.981, 5.099, 15.579], [5.677, 4.378, 14.323], [3.362, 9.729, 8.454], [4.557, 2.524, 7.257], [8.149, 4.062, 5.647], [8.451, 0.153, 7.521], [8.473, 1.536, 8.389], [9.722, 9.202, 9.139], [3.802, 0.028, 9.79], [7.405, 5.312, 7.8], [1.587, 8.312, 9.434], [3.285, 7.091, 8.021], [7.002, 2.208, 8.459], [9.685, 7.836, 5.604], [4.848, 9.53, 12.597], [9.768, 5.046, 12.085], [7.834, 6.768, 10.127], [2.419, 4.061, 14.092], [1.466, 2.082, 12.361], [1.172, 1.384, 10.943], [8.574, 3.322, 14.221], [8.659, 0.949, 9.928], [0.513, 2.38, 9.848], [4.376, 4.826, 8.379], [1.873, 5.588, 13.846], [2.989, 6.38, 12.958], [8.065, 1.792, 14.007], [0.817, 4.002, 9.718], [0.984, 4.418, 8.136], [2.619, 1.014, 10.28], [3.936, 10.134, 13.788], [9.368, 2.627, 7.629], [6.279, 10.282, 12.682], [7.318, 6.586, 5.474], [1.026, 5.926, 5.878], [5.529, 4.662, 6.019], [1.407, 9.836, 20.421], [3.81, 6.351, 22.805], [6.297, 1.104, 24.564], [3.81, 9.85, 22.807], [6.542, 2.788, 20.484], [6.339, 6.351, 22.608], [1.092, 6.347, 22.629], [8.01, 9.846, 18.923], [6.296, 4.602, 24.562], [3.497, 1.097, 24.625], [5.217, 1.111, 20.917], [8.737, 8.099, 24.628], [1.051, 4.597, 24.585], [6.297, 8.107, 24.558], [9.066, 2.844, 22.813], [7.696, 4.588, 20.77], [6.515, 9.884, 20.466], [9.134, 4.55, 19.396], [7.313, 4.322, 14.587], [10.42, 4.625, 20.948], [5.212, 9.926, 18.953], [6.339, 9.858, 22.604], [2.348, 6.348, 24.208], [7.717, 8.117, 20.772], [1.373, 6.328, 20.466], [9.148, 8.134, 19.394], [10.184, 1.096, 23.108], [9.177, 1.096, 19.401], [7.59, 9.849, 24.192], [7.742, 1.077, 20.784], [1.093, 9.849, 22.627], [2.448, 8.038, 20.582], [2.483, 4.611, 20.829], [2.348, 2.846, 24.208], [10.452, 2.86, 19.002], [10.181, 4.596, 23.11], [5.205, 8.066, 20.836], [7.589, 6.348, 24.195], [2.348, 9.848, 24.209], [9.066, 9.847, 22.811], [10.43, 8.032, 20.933], [2.453, 1.115, 20.506], [6.341, 2.847, 22.605], [1.374, 2.846, 20.459], [2.687, 3.04, 18.847], [5.197, 2.886, 18.986], [7.589, 2.845, 24.194], [3.497, 8.098, 24.624], [4.928, 4.6, 23.089], [3.962, 4.554, 19.395], [6.593, 6.357, 20.49], [1.094, 2.842, 22.626], [3.812, 2.849, 22.809], [3.97, 8.192, 19.046], [3.883, 1.138, 18.892], [5.33, 6.162, 18.901], [4.927, 8.102, 23.086], [4.929, 1.1, 23.088], [2.731, 6.162, 18.784], [1.052, 8.099, 24.585], [8.735, 4.595, 24.626], [0.043, 6.266, 18.852], [10.182, 8.098, 23.11], [5.205, 4.604, 20.986], [10.451, 1.101, 20.96], [8.005, 2.82, 18.958], [1.053, 1.1, 24.585], [8.739, 1.095, 24.627], [10.463, 9.84, 18.993], [9.067, 6.348, 22.816], [3.496, 4.6, 24.623], [3.735, 1.162, 16.937], [0.228, 0.08, 11.207], [6.715, 1.879, 12.205], [3.403, 3.324, 11.902], [5.22, 0.834, 15.38], [1.414, 5.147, 17.063], [8.388, 9.375, 14.438], [8.067, 6.364, 18.953], [5.971, 6.746, 16.646], [5.118, 7.891, 12.676], [2.049, 9.196, 15.902], [10.289, 7.23, 10.679], [4.248, 7.938, 17.119], [2.704, 9.791, 18.814], [9.867, 3.465, 15.175], [1.209, 2.282, 14.661]]}, "structure_after_r2SCAN": {"cell_angstrom": [10.5, 10.5, 30.0], "elements": "Si Si Si O O Si O Si O O O O O Si O Si O Si O O O Si O O Si O O O O O Si Si Si O Si Si O Si O O O O Si O Si O O O O O Si Si O O O Si Si O O O Si O O Si O O O O O O O O Hf O O O Hf O O O O O O O O O O O Hf Hf O O O O Hf O Hf Hf Hf Hf Hf O O O O Hf O Hf O Hf Hf O O O O Hf O O Hf O Hf Hf Hf O O Hf Hf O Hf Hf O O O O Hf O O O O O O O O O O Pb Pb Pb Pb Cs O Pb O Cs O O O O Pb", "tags": "100000100111101010100010000011111100110000011010001111111110111101101000122212212212222111111221112121211212122211211122211221112212212111221221111111111111111", "positions_angstrom": [[4.517, 6.452, 12.202], [4.351, 6.326, 8.955], [2.448, 8.462, 8.106], [2.838, 4.144, 6.266], [7.627, 9.33, 5.409], [5.653, 1.527, 7.856], [5.073, 0.854, 9.205], [7.677, 0.293, 6.103], [6.146, 0.677, 6.536], [0.654, 5.462, 12.67], [8.616, 9.015, 11.436], [4.25, 6.249, 10.599], [5.334, 5.163, 12.838], [7.079, 5.138, 6.209], [8.761, 6.313, 12.412], [1.261, 4.443, 6.516], [2.154, 4.386, 10.453], [0.442, 7.311, 6.457], [4.319, 9.546, 10.968], [1.574, 8.473, 6.723], [0.241, 3.421, 5.715], [9.214, 2.897, 6.031], [9.099, 3.725, 12.641], [8.537, 1.519, 5.372], [8.112, 7.9, 6.039], [5.745, 7.101, 8.797], [7.882, 7.853, 7.66], [10.353, 6.924, 7.908], [9.993, 4.644, 10.425], [5.266, 2.697, 13.848], [0.088, 7.836, 9.231], [9.406, 10.084, 10.436], [8.785, 7.394, 11.231], [1.426, 6.409, 14.981], [7.291, 6.694, 8.649], [4.309, 4.074, 6.945], [4.973, 4.893, 15.503], [5.682, 4.229, 14.227], [3.362, 9.729, 8.454], [4.557, 2.524, 7.257], [8.149, 4.062, 5.647], [8.451, 0.153, 7.521], [8.473, 1.536, 8.389], [9.746, 9.21, 9.13], [3.835, -0.006, 9.784], [7.405, 5.312, 7.8], [1.594, 8.303, 9.436], [3.285, 7.091, 8.021], [7.002, 2.208, 8.459], [9.685, 7.836, 5.604], [5.012, 9.448, 12.462], [9.784, 5.024, 12.006], [7.832, 6.756, 10.122], [2.491, 4.134, 13.902], [1.521, 2.068, 12.347], [1.199, 1.359, 10.951], [8.626, 3.269, 14.16], [8.675, 0.944, 9.922], [0.564, 2.348, 9.833], [4.376, 4.826, 8.379], [1.912, 5.645, 13.652], [3.057, 6.512, 12.892], [8.153, 1.737, 13.908], [0.823, 3.98, 9.703], [0.984, 4.418, 8.136], [2.644, 0.935, 10.318], [4.083, 10.038, 13.632], [9.368, 2.627, 7.629], [6.415, 10.241, 12.507], [7.318, 6.586, 5.474], [1.026, 5.926, 5.878], [5.529, 4.662, 6.019], [1.422, 9.685, 19.865], [3.861, 6.186, 22.222], [6.348, 0.94, 23.981], [3.861, 9.686, 22.223], [6.598, 2.632, 19.894], [6.391, 6.186, 22.024], [1.144, 6.182, 22.045], [8.048, 9.674, 18.314], [6.348, 4.437, 23.978], [3.549, 0.932, 24.042], [5.256, 0.955, 20.33], [8.788, 7.934, 24.044], [1.103, 4.433, 24.001], [6.348, 7.942, 23.974], [9.118, 2.679, 22.23], [7.758, 4.423, 20.181], [6.57, 9.719, 19.875], [9.175, 4.379, 18.803], [7.32, 4.228, 14.475], [10.475, 4.464, 20.354], [5.261, 9.782, 18.374], [6.39, 9.693, 22.02], [2.4, 6.183, 23.624], [7.778, 7.965, 20.19], [1.437, 6.187, 19.928], [9.199, 7.973, 18.814], [10.236, 0.931, 22.524], [9.221, 0.934, 18.814], [7.641, 9.684, 23.609], [7.785, 0.91, 20.186], [1.145, 9.684, 22.044], [2.493, 7.903, 20.067], [2.549, 4.469, 20.256], [2.4, 2.682, 23.624], [10.502, 2.682, 18.434], [10.233, 4.431, 22.527], [5.264, 7.914, 20.26], [7.641, 6.184, 23.611], [2.4, 9.683, 23.625], [9.117, 9.682, 22.228], [10.477, 7.887, 20.352], [2.482, 0.963, 19.995], [6.393, 2.682, 22.022], [1.414, 2.707, 19.898], [2.745, 2.876, 18.335], [5.256, 2.73, 18.409], [7.641, 2.68, 23.61], [3.548, 7.933, 24.041], [4.979, 4.436, 22.505], [4.031, 4.408, 18.812], [6.66, 6.205, 19.916], [1.145, 2.677, 22.042], [3.864, 2.684, 22.226], [3.986, 8.05, 18.518], [3.904, 0.988, 18.436], [5.397, 6.04, 18.339], [4.978, 7.937, 22.503], [4.98, 0.936, 22.504], [2.81, 6.07, 18.283], [1.104, 7.935, 24.002], [8.787, 4.43, 24.042], [0.104, 6.129, 18.292], [10.234, 7.934, 22.526], [5.266, 4.448, 20.394], [10.484, 0.921, 20.374], [8.048, 2.656, 18.37], [1.104, 0.935, 24.001], [8.79, 0.93, 24.043], [10.505, 9.678, 18.389], [9.118, 6.183, 22.232], [3.547, 4.435, 24.039], [3.669, 1.063, 16.471], [0.229, 0.074, 11.22], [6.805, 1.866, 12.107], [3.473, 3.29, 11.788], [5.33, 0.672, 15.212], [1.444, 5.037, 16.668], [8.531, 9.401, 14.463], [8.124, 6.205, 18.373], [6.005, 6.712, 16.176], [5.314, 7.816, 12.573], [2.014, 9.188, 15.428], [10.283, 7.209, 10.659], [4.237, 7.843, 16.581], [2.739, 9.653, 18.299], [9.879, 3.443, 15.151], [1.349, 2.336, 14.632]]}, "run_times": ["melt and quench of 2 cells with the learned potential PET-MAD, 64 runs (159 atoms): 3,173 to 6,071 s each on 4 vCPUs (AMD EPYC).", "r²SCAN relaxation, 127 runs (159 atoms): 117 to 1,198 s each on 16 vCPUs (AMD EPYC, Intel Xeon).", "HSE06 single point, 4 runs (159 atoms): 474 to 796 s each on 16 vCPUs (AMD EPYC, Intel Xeon)."]}